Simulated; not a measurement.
{"formula": "CeIr2", "space_group": "Fd-3m", "property": "phonon spectrum", "method": {"name": "harmonic phonons by finite displacements in r²SCAN", "program": "Our DFT code for the forces and phonopy 4.13 for the interpolation, with our own scripts for the force constants and sums", "known_error": "In our tests of r²SCAN, 11 of 136 crystals with a measured structure had an imaginary mode, and in 7 crystals whose lowest mode was at 20i to 73i cm⁻¹, VASP's lay within 9 cm⁻¹ of it."}, "notes": ["The force constants are from frozen waves at 3 distinct wavevectors, on a superlattice that is at least 10 Å across. The softest waves were calculated again with more k-points.", "The electrons are smeared by 0.15 eV, which weakens any anomaly that comes from the Fermi surface.", "The zone's boundary is listed only where a wave doubles the cell.", "The k-points can move a metal's low modes far: in our tests a denser mesh raised one by half in one metal, and made a large imaginary one real in another.", "The spectrum is that of this magnetic state, and weak moments that the real metal lacks could hide an instability.", "The dispersion's lines are in the reciprocal axes of the conventional cell, and run from Γ up to the wave that doubles the primitive cell. A point with * is interpolated, which is least sure for the lowest branches, and can make a real mode imaginary.", "A negative frequency is an imaginary one.", "The values leave out spin–orbit coupling.", "The remaining notes are on the crystal's structure and ground state.", "r²SCAN leaves the 4f electron of trivalent Ce at the Fermi level, which can make an insulator a metal. A partly filled 4f shell has several states in r²SCAN, and a calculation can end in one that is up to 0.1 eV per atom above the lowest."], "caution": "Some of these results are doubtful; see the notes after them.", "structure": {"origin_choice": 2, "cell": {"a": 7.584}, "sites": [["Ce", "8a", 0.125, 0.125, 0.125], ["Ir", "16d", 0.5, 0.5, 0.5]], "relaxed_in": "r²SCAN", "starting_structure": "a calculated one from the Materials Project"}, "values": {"has_imaginary_modes": true, "most_imaginary_frequency_cm-1": -13, "most_imaginary_at": "Γ", "highest_frequency_cm-1": 217, "optical_frequencies_at_gamma_cm-1": [-13, -13, -13, 87, 87, 87, 100, 100, 104, 104, 104, 161, 161, 161, 217], "frequencies_at_zone_boundary_cm-1": {"L": [24, 33, 33, 53, 53, 71, 83, 83, 104, 104, 115, 119, 120, 120, 159, 159, 184, 203], "X": [41, 41, 64, 64, 80, 80, 87, 87, 89, 89, 114, 114, 130, 130, 162, 162, 194, 194]}, "dispersion_cm-1": {"(ζ, 0, 0)": {"ζ = 0": [-13, -13, -13, 0, 0, 0, 87, 87, 87, 100, 100, 104, 104, 104, 161, 161, 161, 217], "ζ = 1/4*": [12, 12, 28, 28, 28, 43, 85, 85, 88, 93, 100, 108, 108, 111, 161, 161, 162, 216], "ζ = 1/2*": [28, 28, 49, 49, 56, 73, 82, 82, 89, 96, 98, 115, 116, 116, 162, 162, 168, 212], "ζ = 3/4*": [38, 38, 60, 60, 76, 81, 81, 83, 89, 96, 109, 115, 125, 125, 162, 162, 179, 205], "ζ = 1": [41, 41, 64, 64, 80, 80, 87, 87, 89, 89, 114, 114, 130, 130, 162, 162, 194, 194]}, "(ζ, ζ, 0)": {"ζ = 0": [-13, -13, -13, 0, 0, 0, 87, 87, 87, 100, 100, 104, 104, 104, 161, 161, 161, 217], "ζ = 1/4*": [5, 28, 32, 35, 37, 64, 81, 85, 88, 92, 98, 111, 112, 115, 160, 161, 166, 215], "ζ = 1/2*": [22, 50, 54, 56, 62, 75, 85, 87, 87, 97, 105, 118, 122, 124, 158, 159, 180, 207], "ζ = 3/4*": [37, 55, 58, 69, 72, 75, 86, 90, 92, 92, 116, 117, 124, 129, 158, 161, 191, 198], "ζ = 1": [41, 41, 64, 64, 80, 80, 87, 87, 89, 89, 114, 114, 130, 130, 162, 162, 194, 194]}, "(ζ, ζ, ζ)": {"ζ = 0": [-13, -13, -13, 0, 0, 0, 87, 87, 87, 100, 100, 104, 104, 104, 161, 161, 161, 217], "ζ = 1/8*": [-7, 5, 5, 27, 27, 42, 86, 86, 86, 97, 97, 107, 109, 109, 161, 161, 163, 216], "ζ = 1/4*": [15, 17, 17, 49, 49, 72, 84, 84, 86, 95, 95, 115, 115, 115, 160, 160, 168, 213], "ζ = 3/8*": [22, 27, 27, 54, 54, 72, 83, 83, 99, 99, 104, 119, 119, 121, 160, 160, 177, 208], "ζ = 1/2": [24, 33, 33, 53, 53, 71, 83, 83, 104, 104, 115, 119, 120, 120, 159, 159, 184, 203]}}, "density_of_states": {"bin_width_cm-1": 20, "percent_of_modes": [1, 7, 16, 10, 23, 13, 9, 6, 7, 4, 5], "percent_imaginary": 0.1}, "mean_frequency_cm-1": null, "zero_point_energy_meV_per_atom": null, "vibrational_entropy_J_per_K_mol_atoms": null, "isochoric_heat_capacity_J_per_K_mol_atoms": null}, "ground_state": {"method": "r²SCAN", "program": "our DFT code", "energy_above_hull_meV_per_atom": 0, "magnetic_order": "ferromagnetic", "kind_of_order_is_decided_in_this_method": false}, "notes_on_the_results": {"notes": ["There are imaginary modes at 1 of the 3 wavevectors that were calculated. The lowest calculated mode is 13i cm⁻¹ at Γ. It has 100% of its kinetic energy on Ir. Ir moves furthest. So in r²SCAN the crystal would distort at 0 K, but that functional can invent such a mode in a magnetic metal. In our test it gave a stable ferromagnet (hcp Co) a mode of about 250i cm⁻¹ in two codes, where PBEsol has a real one at 266 cm⁻¹.", "The sums over the modes don't count as values, since they need every mode to be real. With every imaginary mode taken as a real one of the same size, the sums over the zone give a mean frequency of 103 cm⁻¹, a zero-point energy of 19.1 meV per atom, and at 298 K an entropy of 46.0 and a heat capacity of 24.3 J/(K·mol of atoms). The lowest gap in the spectrum runs from 130 to 157 cm⁻¹.", "The forces are those of its calculated ferromagnetic order at 0 K.", "The remaining notes are on the crystal's structure and ground state.", "The magnetic order is undecided, since the lowest states are too close to rank with confidence. DFT often gives a metal weak moments that the real one lacks, so this one's may not be real."]}, "run_times": {"this_property": ["Our DFT code, r²SCAN single point, 2 runs (6 atoms, spin-polarised): 53 s (10×10×10 k-mesh) and 4.1 min (14×14×14 k-mesh) on 4 vCPUs.", "Our DFT code, r²SCAN single point, 3 runs (spin-polarised): from 10 min (6 atoms, 10×10×10 k-mesh) to 19 min (12 atoms, 500 k-points) on 32 vCPUs, summing to 41 min.", "Our DFT code, r²SCAN single point, 6 runs (spin-polarised): from 14 min (6 atoms, 14×14×14 k-mesh) to 26 min (12 atoms, 500 k-points) on 16 vCPUs (Intel Xeon), summing to 1.9 h.", "Our DFT code, r²SCAN single point, with its SCF unconverged, 3 runs (spin-polarised): from 30 min to 34 min (both of those: 6 atoms, 14×14×14 k-mesh) on 16 vCPUs (Intel Xeon), summing to 97 min.", "phonopy, phonon spectrum and thermal properties from given force constants (6 atoms): 1 s on 4 vCPUs (Intel Xeon).", "phonopy, phonon density of states from given force constants (6 atoms): 1 s on 4 vCPUs (Intel Xeon).", "phonopy, phonon dispersion from given force constants (6 atoms): 1 s on 4 vCPUs (Intel Xeon).", "Together these used 79 vCPU-hours."]}}